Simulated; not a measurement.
{"formula": "EuDyCuS3", "space_group": "Pnma", "property": "surface energy and band edges", "of": {"face": "(1 0 1)", "termination": "Cu, with S at 0.42 Å and S at 0.86 Å beneath it as cut"}, "method": {"name": "r²SCAN on a slab", "program": "our DFT code"}, "notes": ["The cut isn't flat, but goes round some atoms.", "The cut breaks 6.3 Eu–S (3.03 Å), 3.1 Cu–S (2.32 Å) and 3.1 Dy–S (2.76 Å) bonds per nm², besides 6.3 Dy–Cu (3.26 Å) contacts, for the two new faces together.", "The slab is bare and stoichiometric. A learned potential (PET-OMat) chose its cut and starting positions, from which r²SCAN relaxed it.", "The remaining notes are on the crystal's structure and ground state.", "Dy is calculated as trivalent, with its 4f electrons held in the core, so their moment and levels are left out. Its PAW file is pslibrary's, regenerated with an added f projector that was set by agreement with VASP.", "r²SCAN can make the volume of a compound of divalent Eu 5% too small.", "r²SCAN puts europium's filled 4f states too high, so the real gap may be much wider than r²SCAN's.", "r²SCAN can choose the wrong magnetic order, or give one to a crystal that really has none."], "caution": "Some of these results are doubtful; see the notes after them.", "structure": {"cell": {"a": 10.229, "b": 3.897, "c": 12.779}, "sites": [["Eu", "4c", 0.2202, 0.25, 0.0005], ["Dy", "4c", 0.4802, 0.25, 0.7596], ["Cu", "4c", 0.2684, 0.25, 0.275], ["S", "4c", 0.0975, 0.25, 0.3933], ["S", "4c", 0.2351, 0.25, 0.6708], ["S", "4c", 0.4511, 0.25, 0.3826]], "relaxed_in": "r²SCAN", "starting_structure": "a calculated one from the Materials Project", "slab": {"atoms": 48, "thickness_A": 16.0, "surface_cell": {"a": 3.9, "b": 16.37, "gamma": 90.0}}}, "values": {"surface_energy_J_per_m2": null, "ionisation_energy_eV": null, "electron_affinity_eV": null}, "ground_state": {"method": "r²SCAN", "program": "our DFT code", "energy_above_hull_meV_per_atom": 0, "magnetic_order_without_the_4f_moments_of_Dy": "antiferromagnetic", "kind_of_order_is_decided_in_this_method": false}, "notes_on_the_results": {"notes": ["More than 3.5 Å below the face, neighbouring atoms move 1.1 Å against each other as the slab relaxes, so it may no longer be a piece of this crystal. So its figures are unreliable, and none is given as a value.", "The remaining notes are on the crystal's structure and ground state.", "The magnetic order is undecided, since the lowest states are too close to rank with confidence."], "on_the_method": {"known_error": "None applies, since it gives no value."}}, "run_times": {"this_property": ["The learned potential PET-OMat, first guess at the structure, which DFT may not use (24 atoms): 11 s on 4 vCPUs (AMD EPYC).", "The learned potential PET-OMat, screening and relaxations of candidate slabs, 4 runs: from 35 s (at most 96 atoms, 1 face) to 7.2 min (at most 96 atoms, 13 faces) on 16 vCPUs, summing to 11 min.", "Our DFT code, r²SCAN relaxation in a fixed cell, 6 runs (spin-polarised, cell with vacuum): from 97 s (24 atoms, 12 k-points, 4 steps) to 6.6 min (48 atoms, 12 k-points, 9 steps) on 16 vCPUs (Intel Xeon), summing to 22 min.", "Our DFT code, r²SCAN single point, 10 runs (spin-polarised): from 38 s (24 atoms, 12 k-points, cell with vacuum) to 5.5 min (48 atoms, 84 k-points, cell with vacuum) on 16 vCPUs (Intel Xeon), summing to 23 min.", "Our DFT code, r²SCAN single point with band energies, 3 runs (spin-polarised): from 35 s (24 atoms, 48 k-points, bands at 1 k-point) to 8.7 min (48 atoms, 84 k-points, bands at 21 k-points, cell with vacuum) on 16 vCPUs (Intel Xeon), summing to 14 min.", "Our DFT code, r²SCAN single point with band energies (24 atoms, 12 k-points, bands at 1 k-point, spin-polarised): 41 s on 4 vCPUs (Intel Xeon).", "Our DFT code, HSE06 single point with band energies (24 atoms, 12 k-points, bands at 2 k-points, spin-polarised): 8.3 min on 16 vCPUs (Intel Xeon).", "Our DFT code, HSE06 single point, 2 runs (24 atoms, spin-polarised, cell with vacuum): 52 min (10 k-points) and 75 min (12 k-points) on 16 vCPUs (Intel Xeon).", "Together these used 55 vCPU-hours.", "These runs were for 3 cuts of its faces together."]}}